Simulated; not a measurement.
{"formula": "YCo2As2", "space_group": "I4/mmm", "property": "relaxed structure and formation energy", "method": {"name": "r²SCAN", "program": "dft", "known_error": "On magnetic metals in our tests, it missed measured formation enthalpies by 0.08 eV per atom and volumes by 2% on average. Its competing phases and elements may have used any of our builds. Put on one zero, their energies agreed within 0.13 meV per atom in nine of ten, but about one magnetic run in fifty ended in another state."}, "notes": ["A learned potential took the relaxation's first steps, and DFT finished it. No distortion of lower symmetry was looked for, except any that an order of spins or orbitals brings, so the crystal may be unstable against one.", "The hull is built from a list of measured and predicted phases of these elements, in the same method. Most of those were relaxed by a learned potential and then loosely by DFT, which in a few left the potential's cell as it was.", "In our tests the cohesive energies of 22 transition metals missed by 0.4 eV per atom on average, and a compound carries its elements' errors in proportion.", "The states at the Fermi level are averaged over about 0.1 eV.", "The formation energy is relative to hcp Y (ferromagnetic in r²SCAN, unlike the real metal; the moments lower that metal by about 40 meV per Y atom), ferromagnetic fcc Co (lower in r²SCAN than its usual form) and black As (not its usual form).", "Our list of phases has no other structure of this formula, so none was compared.", "r²SCAN puts the magnetic metals Cr, Fe and Co too low in energy beside many of their compounds, so one that has been made can seem unstable, most of all where that element is among its competing phases. In our tests, the formation energies of CoSb, Co₂P, Zr₂Co, HfCo₂, FeGe, FeSi and Cr₃Si lay about 0.1 to 0.2 eV per atom above measured ones, but those of Pt's alloys with Cr or Fe (CrPt₃, FePt, FePt₃ and Fe₃Pt) lay about as far below.", "r²SCAN can give a metal moments that are too large, or that the real one lacks, and can choose the wrong order."], "values": {"formation_energy_eV_per_atom": -0.707, "energy_above_hull_meV_per_atom": 102, "cohesive_energy_eV_per_atom": 4.57, "band_gap_eV": 0.0, "states_at_fermi_level_per_eV_per_atom": 0.33, "unenhanced_sommerfeld_coefficient_mJ_per_K2_per_mol_of_atoms": 0.77, "density_g_per_cm3": 7.55, "volume_Å3_per_atom": 15.69, "magnetic_order": "ferromagnetic", "kind_of_order_is_decided_in_this_method": true, "net_moment_μB_per_formula_unit": 1.71, "dimensions_of_bonding": 3, "is_polar": false, "nearest_neighbours_Å": {"Co–As": 2.31, "Y–As": 3.11}, "neighbours": {"Y": "8 As at 3.11 Å and 8 Co at 3.17 Å [2 more As at 3.63 Å]", "Co": "4 As at 2.31 Å, 4 Co at 2.82 Å and 4 Y at 3.17 Å [CoAs₄ tetrahedron, angles 105 to 119°]", "As": "4 Co at 2.31 Å, 1 As at 2.61 Å and 4 Y at 3.11 Å"}, "shortest_distances_of_other_pairs_Å": {"Y–Y": 3.99}, "lowest_mixture_of_other_formulas": [{"formula": "YAs", "space_group": "Fm-3m", "share_of_atoms": 0.4, "formation_energy_eV_per_atom": -1.816, "structure_is_from": "the Materials Project"}, {"formula": "CoAs2", "space_group": "P2_1/c", "share_of_atoms": 0.3, "formation_energy_eV_per_atom": -0.277, "structure_is_from": "the Materials Project"}, {"formula": "Co", "share_of_atoms": 0.3}], "energy_above_that_mixture_meV_per_atom": 102}, "structure": {"cell": {"a": 3.988, "c": 9.867}, "sites": [["Y", "2a", 0, 0, 0], ["Co", "4d", 0, 0.5, 0.25], ["As", "4e", 0, 0, 0.368]], "relaxed_in": "r²SCAN", "before_relaxation": {"source": "a calculated one from the Open Quantum Materials Database", "space_group": "I4/mmm", "cell": {"a": 3.992, "c": 10.036}, "sites": [["Y", "2a", 0, 0, 0], ["Co", "4d", 0, 0.5, 0.25], ["As", "4e", 0, 0, 0.3689]]}}, "notes_on_the_results": {"notes": ["Through its 8 As, Y shares faces with 4 Y, edges with 4 Y and 8 Co, and corners with 16 Co. Through its 4 As, Co shares edges with 4 Y and 4 Co, and corners with 8 Y and 4 Co (Co–As–Co 119°).", "The relaxed crystal is itself among the listed phases, one built by analogy with a form of CeCo₂As₂."]}, "run_times": {"relaxation_and_ground_state": ["The learned potential PET-OMat, first guess at the structure, which DFT may not use (5 atoms): 16 s on 4 vCPUs (Intel Xeon).", "r²SCAN single point, 11 runs: from 5 s (5 atoms, 400 k-points, light settings) to 24 s (10 atoms, 200 k-points, spin-polarised, light settings) on 4 vCPUs (AMD EPYC), summing to 2.1 min.", "r²SCAN single point, 4 runs (spin-polarised): from 10 s (10 atoms, 288 k-points, light settings) to 19 s (20 atoms, 128 k-points, light settings) on 16 vCPUs (AMD EPYC), summing to 51 s.", "r²SCAN relaxation (5 atoms, 512 k-points, spin-polarised, 5 steps): 13 s on 4 vCPUs (AMD EPYC).", "r²SCAN relaxation (10 atoms, 600 k-points, spin-polarised, 5 steps): 20 s on 16 vCPUs (AMD EPYC).", "r²SCAN single point, 2 runs (spin-polarised, light settings): 27 s (5 atoms, 400 k-points) and 32 s (10 atoms, 196 k-points) on 4 vCPUs (AMD EPYC).", "r²SCAN single point with band energies (5 atoms, 1,200 k-points, bands at 284 k-points, spin-polarised): 11 s on 16 vCPUs (AMD EPYC).", "Together these used 36 vCPU-minutes."]}}